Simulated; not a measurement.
{"formula": "RhIrAl2", "space_group": "P4/mmm", "property": "plasma frequency and Fermi velocity", "method": {"name": "r²SCAN", "program": "The DFT code and BoltzTraP2 26.3.1", "known_error": "In our tests on 28 metals, its plasma frequencies missed the measured ones by 13% in the median and were mostly too high, most of all in the magnets Fe and FeSn, at 1.7 and 2.6 times the measured."}, "notes": ["BoltzTraP2 interpolated the bands from 855 irreducible k-points. The sums over the Fermi surface are at 300 K, without spin–orbit coupling. The plasma frequency is Drude's, unscreened. All electrons are taken to have one mean free path λ, which isn't calculated. Correlations that make electrons heavier are left out."], "values": {"plasma_frequency_eV": 4.7, "rms_fermi_velocity_1e5_m_per_s": 5.89, "resistivity_times_mean_free_path_1e-16_ohm_m2": 18.5, "lowest_plasma_frequency_eV": 4.69, "highest_plasma_frequency_eV": 4.71, "resistivity_times_mean_free_path_along_best_axis_1e-16_ohm_m2": 17.6, "resistivity_times_mean_free_path_along_worst_axis_1e-16_ohm_m2": 20.3}, "structure": {"cell": {"a": 4.227, "c": 2.98}, "sites": [["Rh", "1a", 0, 0, 0], ["Ir", "1c", 0.5, 0.5, 0], ["Al", "2e", 0, 0.5, 0.5]], "relaxed_in": "r²SCAN", "starting_structure": "a calculated one from the Open Quantum Materials Database"}, "ground_state": {"method": "r²SCAN", "program": "dft", "energy_above_hull_meV_per_atom": 0, "magnetic_order": "none"}, "notes_on_the_results": {"notes": ["The plasma frequency is 4.71 eV in the ab plane and 4.69 along c, with a root mean square of 4.70. On their own k-mesh, these sums have 0.32 states per eV and atom at the Fermi level.", "The resistivity times λ is 17.6 × 10⁻¹⁶ Ω m² in the ab plane and 20.3 along c, with a harmonic mean of 18.5."]}, "run_times": {"this_property": ["r²SCAN single point with band energies, 5 runs (4 atoms, 800 k-points): from 5 s (bands at 140 k-points) to 8 s (bands at 855 k-points) on 4 vCPUs (AMD EPYC), summing to 33 s.", "BoltzTraP2, band interpolation and Boltzmann transport, 3 runs (4 atoms, 5 bands): from 8 s (140 irreducible k-points) to 16 s (855 irreducible k-points) on 4 vCPUs (Intel Xeon), summing to 34 s.", "Together these used 4.5 vCPU-minutes."]}}